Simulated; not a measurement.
{"formula": "Cs2Rb2RuO4", "space_group": "C2/m", "property": "band gap", "method": {"name": "HSE06, without phonons or spin–orbit coupling", "program": "dft", "known_error": "In our one test on a magnet of a 4d or 5d metal HSE06's gap was about 2 eV wider than the measured one, and in 44 magnetic insulators of 3d metals it missed by 0.7 eV on average."}, "notes": ["Whether the gap is direct is judged in the zone of the magnetic cell, which is twice as large as the crystal's primitive cell and folds its bands.", "The remaining notes are on the crystal's structure and ground state.", "r²SCAN can choose the wrong magnetic order, or give one to a crystal that really has none."], "caution": "The crystal's structure or ground state is in some doubt; see the notes after the results.", "structure": {"cell": {"a": 10.292, "b": 6.605, "c": 6.384, "beta": 109.37}, "sites": [["Cs", "4i", 0.3848, 0, 0.1671], ["Rb", "4i", 0.1919, 0, 0.5867], ["Ru", "2a", 0, 0, 0], ["O", "8j", 0.1077, 0.2026, 0.1895]], "relaxed_in": "r²SCAN", "starting_structure": "a calculated one, made by putting other elements into a structure from the Materials Project or the Crystallography Open Database and relaxing it with the learned potential PET-OMat"}, "values": {"band_gap_eV": 1.98, "gap_type": "indirect", "least_direct_gap_eV": 2.07}, "ground_state": {"method": "r²SCAN", "program": "dft", "energy_above_hull_meV_per_atom": 0, "band_gap_eV": 0.67, "magnetic_order": "antiferromagnetic", "kind_of_order_is_decided_in_this_method": false}, "notes_on_the_results": {"notes": ["The remaining notes are on the crystal's structure and ground state.", "The magnetic order is undecided, since the lowest states are too close to rank with confidence.", "The gap depends on the order: in r²SCAN and on the same k-points, another state, with a net moment of 2.0 μB per formula unit, has a gap that is 0.11 eV narrower.", "The ground state leaves out spin–orbit coupling, which is strong on Ru, and can change or remove the moments, and with them the order and any gap."]}, "run_times": {"this_property": ["HSE06 single point with band energies (18 atoms, 18 k-points, bands at 6 k-points, spin-polarised): 72 s on 16 vCPUs (Intel Xeon)."]}}